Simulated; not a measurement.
{"formula": "La2Rh3Al", "space_group": "R-3m", "property": "relaxed structure and formation energy", "method": {"name": "r²SCAN", "program": "dft", "known_error": "On alloys and other crystals with few anions or none in our tests, it missed measured formation enthalpies by 0.05 eV per atom and volumes by 1.5% on average. Its competing phases and elements may have used any of our builds. Put on one zero, their energies agreed within 0.13 meV per atom in nine of ten, but about one magnetic run in fifty ended in another state."}, "notes": ["A learned potential took the relaxation's first steps, and DFT finished it. No distortion of lower symmetry was looked for, except any that an order of spins or orbitals brings, so the crystal may be unstable against one.", "The hull is built from a list of measured and predicted phases of these elements, in the same method. Most of those were relaxed by a learned potential and then loosely by DFT, which in a few left the potential's cell as it was.", "In our tests the cohesive energies of 22 transition metals missed by 0.4 eV per atom on average, and a compound carries its elements' errors in proportion.", "The states at the Fermi level are averaged over about 0.1 eV.", "The formation energy is relative to double hcp La, fcc Rh and fcc Al.", "Our list of phases has no other structure of this formula, so none was compared."], "values": {"formation_energy_eV_per_atom": -0.891, "energy_above_hull_meV_per_atom": 39, "cohesive_energy_eV_per_atom": 5.52, "band_gap_eV": 0.0, "states_at_fermi_level_per_eV_per_atom": 0.37, "unenhanced_sommerfeld_coefficient_mJ_per_K2_per_mol_of_atoms": 0.87, "density_g_per_cm3": 8.86, "volume_Å3_per_atom": 19.17, "magnetic_order": "none", "dimensions_of_bonding": 3, "is_polar": false, "nearest_neighbours_Å": {"Rh–Al": 2.58, "La–Rh": 2.87}, "neighbours": {"La": "9 Rh (3 at 2.87 and 6 at 3.32 Å), 4 La (1 at 3.20 and 3 at 3.44 Å) and 3 Al at 3.38 Å", "Rh": "2 Al at 2.58 Å (180° apart), 6 La (2 at 2.87 and 4 at 3.32 Å) and 4 Rh at 2.91 Å [distorted icosahedron]", "Al": "6 Rh at 2.58 Å and 6 La at 3.38 Å [icosahedron]"}, "lowest_mixture_of_other_formulas": [{"formula": "LaRh", "space_group": "P6_3/mmc", "share_of_atoms": 0.667, "formation_energy_eV_per_atom": -0.812, "structure_is_from": "Alexandria"}, {"formula": "RhAl", "space_group": "Pm-3m", "share_of_atoms": 0.333, "formation_energy_eV_per_atom": -1.167, "structure_is_from": "the Materials Project"}], "energy_above_that_mixture_meV_per_atom": 39}, "structure": {"cell": {"a": 5.814, "c": 11.788}, "sites": [["La", "6c", 0, 0, 0.3644], ["Rh", "9d", 0.5, 0, 0.5], ["Al", "3a", 0, 0, 0]], "relaxed_in": "r²SCAN", "before_relaxation": {"source": "a calculated one from the Alexandria database", "space_group": "R-3m", "cell": {"a": 5.828, "c": 11.882}, "sites": [["La", "6c", 0, 0, 0.3659], ["Rh", "9d", 0.5, 0, 0.5], ["Al", "3a", 0, 0, 0]]}}, "notes_on_the_results": {"notes": ["The relaxed crystal is itself among the listed phases, one from Alexandria.", "No lower state came from starting with parallel spins."]}, "run_times": {"relaxation_and_ground_state": ["The learned potential PET-MAD, first guess at the structure, which DFT may not use (6 atoms): 15 s on 4 vCPUs (Intel Xeon).", "r²SCAN single point, 4 runs (6 atoms): from 6 s (80 k-points, spin-polarised) to 15 s (10×10×10 k-mesh) on 4 vCPUs (Intel Xeon), summing to 44 s.", "r²SCAN single point (6 atoms, 7×7×7 k-mesh, spin-polarised, light settings): 6 s on 16 vCPUs (AMD EPYC).", "r²SCAN relaxation, 2 runs (6 atoms): 9 s (7×7×7 k-mesh, 5 steps) and 36 s (10×10×10 k-mesh, 4 steps) on 4 vCPUs (Intel Xeon).", "r²SCAN single point with band energies (6 atoms, 500 k-points, bands at 247 k-points): 6 s on 16 vCPUs (AMD EPYC).", "Together these used 10 vCPU-minutes."]}}